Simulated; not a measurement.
{"formula": "C4H12Co2N2O8P2", "space_group": "P-1", "property": "magnetic ordering temperature, exchange couplings and magnons", "method": {"name": "r²SCAN+U+rVV10 (U = 2.3 eV on Co) fit to collinear orders' energies, with a classical Monte Carlo", "program": "The DFT code and UppASD 6.0.2", "known_error": "On oxides and fluorides with a U it was mostly too low, and came within a quarter of the measured ordering temperature for 7 of 9 in our first test but only 1 of 11 in a second, where it gave 0.1 to 2 times the measured one, and it was far too high for a ferromagnetic iodide."}, "notes": ["The couplings are from the energies of collinear orders, with the relaxed crystal held. 22 runs were made, in cells of up to 120 atoms. The k-meshes have 10 to 20 points.", "The Curie–Weiss temperature is much rougher than an ordering temperature, and can have the wrong sign where couplings compete.", "A coupling's neighbours are the number of such pairs that an atom of its first site has, on average.", "With the same couplings, quantum spins S would have mean-field and Curie–Weiss temperatures (S + 1)/S times as large as these classical ones.", "With a U the couplings and magnons may still be too strong. Classical spins order too low, which can hide that in the temperature.", "An element's sites are numbered as they come in the structure.", "The remaining notes are on the crystal's structure and ground state.", "In our tests on oxides, the gap in r²SCAN with a U missed measured ones by 0.5 eV on average, and was about as often too wide as too narrow.", "r²SCAN+U+rVV10 can choose the wrong magnetic order, or give one to a crystal that really has none."], "caution": "Some of these results are doubtful; see the notes after them.", "values": {"neel_temperature_K": 5.3, "mean_field_temperature_K": 19, "curie_weiss_temperature_K": -23, "model_keeps_the_order": true, "magnon_bandwidth_meV": 3.0, "fastest_magnon_speed_km_per_s": 1.3, "mean_spins_with_what_they_induce_μB": {"Co1": 3.0, "Co2": 3.0}, "chief_couplings": [{"pair": "Co1–Co2", "distance_Å": 3.34, "neighbours": 1, "spins": "opposed", "J_meV": -1.08}, {"pair": "Co1–Co2", "distance_Å": 3.5, "neighbours": 1, "spins": "opposed", "J_meV": -3.1}, {"pair": "Co1–Co2", "distance_Å": 5.3, "neighbours": 1, "spins": "parallel", "J_meV": -0.1}, {"pair": "Co1–Co2", "distance_Å": 5.41, "neighbours": 1, "spins": "parallel", "J_meV": 0.05}, {"pair": "Co1–Co2", "distance_Å": 6.93, "neighbours": 1, "spins": "parallel", "J_meV": 0.0}, {"pair": "Co1–Co2", "distance_Å": 7.21, "neighbours": 1, "spins": "parallel", "J_meV": 0.0}, {"pair": "Co1–Co1", "distance_Å": 3.65, "neighbours": 1, "spins": "opposed", "J_meV": -0.18}, {"pair": "Co1–Co1", "distance_Å": 4.39, "neighbours": 1, "spins": "opposed", "J_meV": -1.15}, {"pair": "Co1–Co1", "distance_Å": 5.07, "neighbours": 2, "spins": "parallel", "J_meV": -0.2}, {"pair": "Co2–Co2", "distance_Å": 3.75, "neighbours": 1, "spins": "opposed", "J_meV": -0.2}, {"pair": "Co2–Co2", "distance_Å": 4.12, "neighbours": 1, "spins": "opposed", "J_meV": -0.99}, {"pair": "Co2–Co2", "distance_Å": 5.07, "neighbours": 2, "spins": "parallel", "J_meV": -0.19}]}, "structure": {"cell": {"a": 5.07, "b": 10.638, "c": 10.676, "alpha": 67.27, "beta": 87.27, "gamma": 80.56}, "sites": [["N", "2i", 0.1521, 0.3774, 0.0907], ["N", "2i", 0.1455, 0.4102, 0.6215], ["H", "2i", -0.0084, 0.3352, 0.1523], ["H", "2i", -0.0099, 0.3752, 0.685], ["H", "2i", 0.087, 0.2899, 0.9507], ["H", "2i", 0.1407, 0.2539, 0.546], ["H", "2i", 0.1412, 0.5918, 0.6597], ["H", "2i", 0.2184, 0.4957, 0.2013], ["H", "2i", 0.2632, 0.432, 0.8866], ["H", "2i", 0.2923, 0.593, 0.5075], ["H", "2i", 0.3094, 0.391, 0.444], ["H", "2i", 0.3282, 0.3129, 0.1298], ["H", "2i", 0.3263, 0.5573, 0.0328], ["H", "2i", 0.3324, 0.3665, 0.6756], ["Co", "2i", 0.2104, 0.9885, 0.3599], ["Co", "2i", 0.2929, 0.9992, 0.8593], ["C", "2i", 0.0969, 0.3917, 0.9499], ["C", "2i", 0.1234, 0.5631, 0.5734], ["C", "2i", 0.1336, 0.3654, 0.5061], ["C", "2i", 0.1657, 0.5129, 0.0979], ["P", "2i", 0.2878, 0.816, 0.1673], ["P", "2i", 0.3307, 0.8291, 0.6763], ["O", "2i", 0.0187, 0.1549, 0.8419], ["O", "2i", 0.1595, 0.946, 0.7165], ["O", "2i", 0.2216, 0.8451, 0.5386], ["O", "2i", 0.3031, 0.6886, 0.7851], ["O", "2i", 0.374, 0.6666, 0.2638], ["O", "2i", 0.3887, 0.9157, 0.2254], ["O", "2i", 0.4114, 0.8452, 0.0265], ["O", "2i", 0.3754, 0.15, 0.3296]], "relaxed_in": "r²SCAN+U+rVV10 (U = 2.3 eV on Co)", "starting_structure": "a measured one from the Crystallography Open Database"}, "ground_state": {"method": "r²SCAN+U+rVV10", "program": "dft", "energy_above_hull_meV_per_atom": 81, "magnetic_order": "antiferromagnetic"}, "notes_on_the_results": {"notes": ["They are fitted to E = −Σ J e·e over pairs of unit vectors, so a positive J favours parallel spins. There are 13 couplings, out to 9.6 Å, which take in those of longer bonds. Of the couplings, 1 is too small to tell from none, and taken as none. The fit has no separate term for one bond within that reach, at 7.46 Å, so its coupling is either missing or taken in by others. The fit misses the energies by 0.00 meV per spin, where those energies span 5.4 meV per spin.", "All of one atom's couplings add up to: Co1 +5.07, Co2 +4.95 meV. In such a sum each counts as positive where it favours this order. In the model, parallel spins lie 5.4 meV per spin above this order, with the structure held.", "In the model this order is stable against every small turn, so no spiral, canting or other order lies lower.", "In one direction its order has next to no stiffness, since its layers or chains are hardly coupled or since couplings cancel, and a lone layer or chain of such spins never quite orders. So the Monte Carlo's figure is only an estimate: the temperature at which the order spreads across the finite sample that was simulated, or across one of its layers. Whether and where the real crystal orders would depend on its anisotropy and on quantum fluctuations, which are left out.", "The magnons are from linear spin-wave theory without anisotropy. The long waves' speed in the slowest direction couldn't be settled."]}, "run_times": {"this_property": ["r²SCAN+U+rVV10 single point, 22 runs (spin-polarised): from 19 s (60 atoms, 20 k-points) to 68 s (120 atoms, 12 k-points) on 16 vCPUs, summing to 14 min.", "UppASD, classical Heisenberg Monte Carlo temperature scan with the model's ground state and spin waves (4 spins and 20 couplings per cell, supercells of some thousands of spins): 39 s on 16 vCPUs (AMD EPYC).", "Together these used 3.8 vCPU-hours."]}}